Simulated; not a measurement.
{"reaction": "SiH3(nPr) → SiH2 + C3H8", "what": "Reductive elimination of H–nPr from propylsilane, in the gas", "ligands": {"nPr": "propyl"}, "about": "Each species is calculated as one uncharged molecule in vacuum, in its lowest form found, whatever its form in a real solid, liquid or vapour. Molecules are chosen to fill series, and some have never been made.", "series": ["Reductive elimination of H–nPr from MH3(nPr), in the gas", "Reductive elimination of H–X from SiH3X, in the gas"], "method": {"program": "The DFT code, in Gaussian basis sets, with all electrons and scalar relativity (X2C).", "structures": "Shapes, conformers and spins were searched with the learned potential OrbMol-v2. The lowest few of each spin were then relaxed in PBE0-D3(BJ), which also gave the harmonic vibrations. That used x2c-TZVPPall on C and H, and the energies' basis on other atoms.", "energies": "Single points on those structures, each with a search for lower electronic states, in x2c-TZVPPall (quadruple zeta from K on) with added diffuse functions, and with no counterpoise correction. Open shells are unrestricted, and so is a singlet where that lowers it. Each species has the spin that is lowest in ωB97M-V, which is the main method. ωB97M(2) is a double hybrid.", "CCSD(T)": "On restricted Hartree–Fock orbitals, in x2c-TZVPPall, plus MP2's change on going to x2c-QZVPPall with added diffuse functions. Hf to Hg instead have cc-pwCVTZ-PP and cc-pwCVQZ-PP, with core potentials. The valence is correlated, with any shells just under it, and the rest is frozen. It isn't extrapolated to a complete basis.", "thermal_terms": "An ideal gas at 1 bar, of rigid rotors with PBE0-D3(BJ)'s unscaled harmonic vibrations. The entropy of modes under about 100 cm⁻¹ is damped by Grimme's formula. Only one conformer counts, so entropies and free energies of floppy molecules are rough. All the methods share these terms, and the spin–orbit shift.", "charges_and_bond_orders": "Intrinsic charges and spin populations come from the DFT code's own form of intrinsic atomic orbitals, and bond orders are Wiberg–Mayer indices in similar orbitals.", "spin_orbit_coupling": "Only degenerate radicals' first-order lowering is counted, from their PBE0 orbitals, or for a free atom from the DFT code's built-in PBE atom."}, "check_against_measurements": "On 16 measured enthalpies of reductive elimination (of H2, CH4, SiH4 or a halogen, mostly from groups 13 and 14), ωB97M-V is off by a mean of 11 kJ/mol (3.7%), and passes the marks that were set beforehand. Its changes between like molecules are 14% off, and 16 of the 16 clear ones have the right sign. The other methods' mean errors are PBE0-D3(BJ) 2.6% on 17, r²SCAN-D4 5.1% on 17, ωB97M(2) 2.3%, CCSD(T) 2.1% on 17. Cases that the two ωB97M functionals were probably fitted to don't count for those.", "check_of_the_search": "Of 139 random reactions that were searched again, with 2.5 times the effort and other random starts, 0 of 263 species and 2 of 32 saddles came out over 4 kJ/mol lower. The largest fall in a barrier was 41 kJ/mol (13%). The reaction enthalpies moved by a mean of 0.1 kJ/mol (0.04%). That leaves out 1 whose repeat hadn't ended.", "products_less_reactants": {"enthalpy_at_298_K_kJ_per_mol": {"ωB97M-V": 217.8, "PBE0-D3(BJ)": 233.1, "r²SCAN-D4": 239.1, "ωB97M(2)": 222.2, "CCSD(T)": 218.7}, "agreement": "The 5 values agree on its sign. They span 21 kJ/mol, or 10% of ωB97M-V's.", "its_parts_kJ_per_mol": {"ωB97M-V electronic energy": 222.1, "spin–orbit shift": 0.0, "PBE0-D3(BJ) zero-point energy": -8.6, "heating to 298 K": 4.3}, "PBE0-D3(BJ)_entropy_at_298_K_J_per_mol_K": 148, "ωB97M-V_Gibbs_energy_at_1_bar_kJ_per_mol": {"298 K": 174, "500 K": 143, "700 K": 114}, "D3(BJ)_dispersion's_part_of_PBE0's_value_kJ_per_mol": 7.6}, "barrier": {"path": "One step, in the reactant's spin, in which a hydrogen moves from the centre to the ligand, which leaves. No other mechanism was searched, and one may be faster.", "search": "It's the lowest found in 24 tries with the learned potential OrbMol-v2, refined in PBE0-D3(BJ). Only the potential's own saddle, which lies close by, was followed downhill to both sides.", "check_against_measurements": "A check on 9 measured activation energies (of β-hydride elimination from alkyls of B, Al and Ga, and of the decay of SiH4, Si2H6 and GeH4) missed its marks, as only 5 gave a saddle in PBE0. With ωB97M-V added for such saddles, 9 of the same cases give one, and ωB97M-V is off by a mean of 10 kJ/mol (6.3%), and most on Si2H6, whose saddle lies under its products. Its changes between like molecules are 83% off, and too few are clear for a verdict.", "from_the_separate_reactants_to_the_saddle_without_tunnelling": {"enthalpy_at_298_K_kJ_per_mol": {"ωB97M-V": 292.9, "PBE0-D3(BJ)": 278.7, "r²SCAN-D4": 271.9, "ωB97M(2)": 297.0, "CCSD(T)": 288.4}, "agreement": "The 5 values agree on its sign. They span 25 kJ/mol, or 9% of ωB97M-V's.", "its_parts_kJ_per_mol": {"ωB97M-V electronic energy": 299.3, "spin–orbit shift": 0.0, "PBE0-D3(BJ) zero-point energy": -6.8, "heating to 298 K": 0.4}, "PBE0-D3(BJ)_entropy_at_298_K_J_per_mol_K": 10, "ωB97M-V_Gibbs_energy_at_1_bar_kJ_per_mol": {"298 K": 290, "500 K": 289, "700 K": 288}, "D3(BJ)_dispersion's_part_of_PBE0's_value_kJ_per_mol": -0.3}, "saddle_in_PBE0-D3(BJ)": {"imaginary_wavenumber_cm⁻¹": 1193, "breaking": [{"bond": "Si–H", "length_Å": 1.501, "order": 0.71}, {"bond": "Si–C", "length_Å": 2.262, "order": 0.75}], "forming": [{"bond": "C–H", "length_Å": 1.551, "order": 0.25}], "moving_hydrogen's_intrinsic_charge_e": 0.06, "centre's_intrinsic_charge_e": 0.18, "atoms_Å": "Si 0.000 0.000 0.000; H -1.474 0.176 -0.096; H 0.421 -1.016 -1.002; H 0.435 -0.398 1.381; C -1.736 -2.502 3.434; C -1.259 -1.291 2.645; C -0.429 -1.685 1.446; H -2.352 -3.157 2.813; H -0.892 -3.090 3.800; H -2.333 -2.200 4.297; H -2.119 -0.705 2.313; H -0.681 -0.632 3.302; H -0.992 -2.268 0.721; H 0.471 -2.242 1.713"}}, "rates": {"method": "Transition-state theory for this one path, with no tunnelling or recrossing. It's capped where the step or its reverse would outrun the collisions of hard spheres 5 Å across. It's the forward rate alone, in the high-pressure limit, so a small molecule at a reactor's pressure can be far slower, and a surface far faster. The rates aren't checked against measurements, and an error of 10 kJ/mol changes one 8-fold at 300 °C. The methods share their entropies, whose error can be tenfold too, and isn't in the spread.", "200 °C": {"log10_of_the_rate_per_s": {"ωB97M-V": -18.9, "PBE0-D3(BJ)": -17.3, "r²SCAN-D4": -16.6, "ωB97M(2)": -19.3, "CCSD(T)": -18.4}, "spread_across_methods_in_powers_of_ten": 2.8, "in_ωB97M-V": {"set_by": "the saddle", "ΔH_kJ_per_mol": 293, "log10_of_the_prefactor_of_exp(−ΔH/RT)_per_s": 13.4}}, "300 °C": {"log10_of_the_rate_per_s": {"ωB97M-V": -13.2, "PBE0-D3(BJ)": -11.9, "r²SCAN-D4": -11.3, "ωB97M(2)": -13.6, "CCSD(T)": -12.8}, "spread_across_methods_in_powers_of_ten": 2.3, "in_ωB97M-V": {"set_by": "the saddle", "ΔH_kJ_per_mol": 292, "log10_of_the_prefactor_of_exp(−ΔH/RT)_per_s": 13.5}}, "400 °C": {"log10_of_the_rate_per_s": {"ωB97M-V": -9.2, "PBE0-D3(BJ)": -8.1, "r²SCAN-D4": -7.5, "ωB97M(2)": -9.5, "CCSD(T)": -8.8}, "spread_across_methods_in_powers_of_ten": 1.9, "in_ωB97M-V": {"set_by": "the saddle", "ΔH_kJ_per_mol": 292, "log10_of_the_prefactor_of_exp(−ΔH/RT)_per_s": 13.5}}}, "species": [{"species": "SiH3(nPr)", "name": "propylsilane", "formula": "C3H10Si", "spin": "singlet", "starts_relaxed": {"by the learned potential": 24, "by DFT, until clearly higher": 2}, "in_PBE0-D3(BJ)": {"bonds_to_the_centre": [{"ligand": "H", "count": 3, "distances_Å": {"Si–H": 1.489}, "bond_order": 0.96, "relaxed_force_constant_N_per_m": 278, "ligand's_intrinsic_charge_e": -0.13}, {"ligand": "nPr", "count": 1, "distances_Å": {"Si–C": 1.875}, "bond_order": 0.93, "relaxed_force_constant_N_per_m": 281, "ligand's_intrinsic_charge_e": -0.25}], "angles_degrees": {"C–Si–H": [110, 111], "H–Si–H": [108]}, "centre's_charge_e": {"intrinsic": 0.64, "Bader": 2.71}, "dipole_moment_D": 0.91, "highest_filled_level_eV": -8.49, "orbital_gap_eV": 8.31, "zero_point_energy_kJ_per_mol": 310.6, "entropy_at_298_K_J_per_mol_K": 328, "strongest_harmonic_infrared_bands_[cm⁻¹,km/mol]": [[927, 233], [947, 81], [2208, 327], [3041, 62], [3116, 76]], "atoms_Å": "Si 0.000 0.000 0.000; H -1.185 0.783 -0.447; H 0.727 -0.482 -1.206; H 0.898 0.916 0.755; C -1.712 -2.177 3.207; C -1.287 -1.002 2.342; C -0.535 -1.432 1.085; H -2.369 -2.853 2.654; H -0.845 -2.756 3.533; H -2.248 -1.847 4.099; H -2.170 -0.421 2.058; H -0.660 -0.325 2.930; H -1.158 -2.106 0.486; H 0.355 -2.010 1.359"}}, {"species": "SiH2", "name": "silylene", "formula": "H2Si", "spin": "singlet", "spins_tried": ["singlet", "triplet"], "starts_relaxed": {"by the learned potential": 14, "by DFT, until clearly higher": 6}, "in_PBE0-D3(BJ)": {"bonds_to_the_centre": [{"ligand": "H", "count": 2, "distances_Å": {"Si–H": 1.525}, "bond_order": 0.98, "relaxed_force_constant_N_per_m": 239, "ligand's_intrinsic_charge_e": -0.12}], "angles_degrees": {"H–Si–H": [91]}, "centre's_charge_e": {"intrinsic": 0.23, "Bader": 1.36}, "dipole_moment_D": 0.16, "highest_filled_level_eV": -6.89, "orbital_gap_eV": 3.77, "zero_point_energy_kJ_per_mol": 30.5, "entropy_at_298_K_J_per_mol_K": 208, "strongest_harmonic_infrared_bands_[cm⁻¹,km/mol]": [[1009, 74], [2042, 479]], "atoms_Å": "Si 0.000 0.000 0.000; H -1.239 -0.856 0.246; H 0.580 -1.053 -0.939"}}, {"species": "C3H8", "name": "propane", "formula": "C3H8", "smiles": "CCC", "spin": "singlet"}], "run_times": ["search over shapes, conformers and spins, with the learned potential OrbMol-v2, 3 runs (3 to 14 atoms): 11 to 33 s each on 4 vCPUs (AMD EPYC).", "PBE0-D3(BJ) relaxations and vibrations, in the DFT code, 3 runs (3 to 14 atoms): 12 to 62 s each on 4 vCPUs (AMD EPYC, Intel Xeon).", "single points in four functionals, with PBE0's charges and bond orders, in the DFT code, 4 runs (3 to 14 atoms): 11 to 90 s each on 4 vCPUs (AMD EPYC).", "CCSD(T) in a triple-zeta basis, and MP2 in a quadruple-zeta one, in the DFT code, 2 runs (14 atoms): 24 to 34 s each on 16 vCPUs (AMD EPYC).", "CCSD(T) in a triple-zeta basis, and MP2 in a quadruple-zeta one, in the DFT code (3 atoms): 5 s on 4 vCPUs (AMD EPYC).", "CCSD(T) in a triple-zeta basis, and MP2 in a quadruple-zeta one, in the DFT code (11 atoms): 12 s on 8 vCPUs (AMD EPYC).", "search for the saddle point, with the learned potential OrbMol-v2 (14 atoms): 169 s on 4 vCPUs (AMD EPYC).", "PBE0-D3(BJ) saddle search and vibrations, in the DFT code (14 atoms): 76 s on 4 vCPUs (AMD EPYC)."]}